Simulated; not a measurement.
{"formula": "NaTlMoCl6", "space_group": "P-31c", "property": "refractive index and optical absorption", "method": {"name": "r²SCAN+U+rVV10 by independent particles, moved to HSE06's gap, without excitons, local fields, phonons or spin–orbit coupling", "program": "dft", "known_error": "We have no test on magnets, and in our tests on 54 other crystals with direct gaps over 1.2 eV, it missed the refractive index measured below the gap by 3% on average."}, "notes": ["In a magnet one shift for all transitions is crude, and those within an ion's own shell, which colour many such crystals, are missing. With Tl, spin–orbit coupling could lower the edge by anything from almost nothing to about 1.2 eV, and no value from this spectrum is corrected for that. If p, d or f levels of Tl form a band edge, spin–orbit coupling mixes them, which can brighten a weak or forbidden transition, though not one that parity forbids, and can shrink the spread between polarisations.", "Spin–orbit coupling, which is left out, may change the gap and this spectrum.", "The onsets share the error of HSE06's gap. In our one test on a magnet of a 4d or 5d metal HSE06's gap was about 2 eV wider than the measured one, and in 44 magnetic insulators of 3d metals it missed by 0.7 eV on average.", "The remaining notes are on the crystal's structure and ground state.", "r²SCAN+U+rVV10 can choose the wrong magnetic order, or give one to a crystal that really has none."], "caution": "Some of these results are doubtful; see the notes after them.", "structure": {"cell": {"a": 6.83, "c": 12.947}, "sites": [["Na", "2c", "1/3", "2/3", 0.25], ["Tl", "2b", 0, 0, 0], ["Mo", "2d", "2/3", "1/3", 0.25], ["Cl", "12i", 0.0403, 0.3877, 0.6423]], "relaxed_in": "r²SCAN+U+rVV10 (U = 2.7 eV on Mo)", "starting_structure": "a calculated one from the Alexandria database"}, "values": {"refractive_index_at_long_wavelengths": 1.94, "electronic_permittivity": 3.78, "refractive_index_at_589_nm": 2.02, "refractive_index_at_589_nm_by_polarisation": {"across c": 1.99, "along c": 2.08}, "birefringence_at_long_wavelengths": 0.002, "birefringence_at_589_nm": 0.088, "abbe_number": null, "onset_of_direct_absorption_at_1_per_μm_eV": 1.64, "onset_above_band_gap_eV": 0.25, "onset_of_direct_absorption_at_10_per_μm_eV": 3.06, "direct_absorption_at_589_nm_per_μm": 0.73, "efficiency_of_an_ideal_solar_cell_0.5_μm_thick_by_direct_absorption_percent": 18.8}, "ground_state": {"method": "r²SCAN+U+rVV10", "program": "dft", "energy_above_hull_meV_per_atom": 73, "magnetic_order": "antiferromagnetic"}, "notes_on_the_results": {"notes": ["Those differ slightly, which adds to the error of any difference between the runs, and can by itself fail a check.", "Every transition is moved up by 0.48 eV, which makes the least direct gap 1.52 eV, as in HSE06. The band gap in HSE06 is 1.39 eV, and without phonons nothing is absorbed between the two.", "The transition across r²SCAN+U+rVV10's least direct gap, at Γ, is forbidden or nearly so: its Kane energy 2|p|²/m is under 0.01 eV. The first transition at that point whose mean Kane energy is 1 eV or more lies 2.50 eV higher.", "Some polarisation reaches 1 per μm at 1.63 eV, and at 1.71 eV all of them do, a spread of 0.08 eV. By axis, it is first reached at 1.63 eV across c and 1.71 eV along c.", "Up to 9 eV, the mean ε₂, smoothed by 0.1 eV, has 6 peaks, of which the lowest in energy and the most prominent are 0.43 at 1.8 eV, 1.6 at 3.2 eV, 3.6 at 5.4 eV and 5.0 at 6.9 eV.", "Light of 589 nm lies above the direct gap, so the index there is the real part of a complex one, which we haven't tested and which can change fast with the wavelength. The mean index rises by 0.1256 from 656 to 486 nm, for an Abbe number of 8.1, which doesn't count, since the crystal absorbs at or near those wavelengths.", "Sunlight (AM1.5G) offers 33.5 mA/cm² above the band gap of 1.39 eV, of which a film 500 nm thick on a mirror, with no reflection at its front, absorbs 19.1 by direct transitions. With only the radiative loss of a perfect absorber with that gap, a film's efficiency would be 18.8%.", "The remaining notes are on the crystal's structure and ground state.", "The gap in r²SCAN+U+rVV10 may be too narrow, but a U on Mo or W can also open a gap in a crystal that is really a metal."]}, "run_times": {"this_property": ["HSE06 single point with band energies (18 atoms, 18 k-points, bands at 2 k-points, spin-polarised): 7.6 min on 16 vCPUs (Intel Xeon).", "PBEsol+U single point (18 atoms, 12 k-points, spin-polarised): 32 s on 4 vCPUs (Intel Xeon).", "PBEsol+U search for the lowest filling of the orbitals (18 atoms, 12 k-points, spin-polarised, light settings): 1.9 min on 4 vCPUs (Intel Xeon).", "PBEsol+U single point (18 atoms, 12 k-points, spin-polarised): 19 s on 4 vCPUs (Intel Xeon).", "HSE06 single point with band energies (18 atoms, 18 k-points, bands at 2 k-points, spin-polarised): 91 s on 32 vCPUs (Intel Xeon).", "r²SCAN+U+rVV10 single point with independent-particle optics (18 atoms, 75 k-points, 181 bands, k·p interpolation between the k-points, spin-polarised): 89 s on 16 vCPUs (Intel Xeon).", "r²SCAN+U+rVV10 single point with independent-particle optics (18 atoms, 75 k-points, 1 k-point for the optics, 39 empty bands, spin-polarised): 73 s on 16 vCPUs (Intel Xeon).", "Together these used 3.7 vCPU-hours."]}}